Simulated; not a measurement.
{"formula": "KCaZnF6", "space_group": "Imma", "property": "effective masses", "method": {"name": "r²SCAN without spin–orbit coupling or phonons, as the bare bands' conductivity masses, averaged over each edge's carriers at 300 K", "program": "The DFT code and BoltzTraP2 26.3.1"}, "notes": ["A carrier's mass is the harmonic mean over directions.", "The distance to the next band is the least at one k-point, among the states within 0.1 eV of the edge.", "The moments are held in their order, which a real crystal may have lost at 300 K. Another order, even of nearly the same energy, can halve or double a heavy mass.", "Values are capped at 50 mₑ. A heavier mass is only rough, and the interpolation's noise can make it far too light.", "Coordinates of k are in the reciprocal axes of the conventional cell.", "The remaining notes are on the crystal's structure and ground state.", "r²SCAN can choose the wrong magnetic order, or give one to a crystal that really has none."], "caution": "Some of these results are doubtful; see the notes after them.", "values": {"electron_mass_mₑ": 8.1, "electron_masses_by_direction_mₑ": {"along c": 3.0, "along a": 27, "along b": "over 50"}, "electron_density_of_states_mass_mₑ": 15, "effective_density_of_conduction_states_at_300_K_per_cm3": 1.4e+21, "conduction_bottom_at": "zone-boundary point k = (0, 0.5, 0.5)", "distance_to_the_next_conduction_band_of_its_spin_eV": "over 5", "hole_mass_mₑ": 3.2, "hole_masses_by_direction_mₑ": {"along b": 1.4, "along c": 7.4, "along a": 11}, "hole_density_of_states_mass_mₑ": 4.4, "effective_density_of_valence_states_at_300_K_per_cm3": 2.3e+20, "valence_top_at": "Γ", "distance_to_the_next_valence_band_of_its_spin_eV": 0.15}, "structure": {"cell": {"a": 7.275, "b": 7.465, "c": 9.665}, "sites": [["K", "4e", 0, 0.25, 0.6542], ["Ca", "4c", 0.25, 0.25, 0.25], ["Zn", "4a", 0, 0, 0], ["F", "4e", 0, 0.25, 0.0861], ["F", "4e", 0, 0.25, 0.3792], ["F", "16j", 0.1816, 0.0401, 0.8666]], "relaxed_in": "r²SCAN", "starting_structure": "a calculated one from the Alexandria database"}, "ground_state": {"method": "r²SCAN", "program": "dft", "energy_above_hull_meV_per_atom": 43, "magnetic_order": "antiferromagnetic"}, "notes_on_the_results": {"notes": ["Electrons, whose edge lies at the zone-boundary point k = (0, 0.5, 0.5): 3.05 mₑ along c, 26.7 along a and 340 along b, with a harmonic mean of 8.14. Their density-of-states mass, with all bands and valleys, is 14.9 mₑ. At the edge's own wavevector, the next band of its spin lies 8.02 eV higher. Among the states within 0.1 eV of the edge, that vertical distance falls to about 6.59 eV.", "The gap of these bands, 0.60 eV, is well under HSE06's, 1.99, so their edges may be other states than the real ones, or have other shapes.", "The remaining notes are on the crystal's structure and ground state.", "Where a spin is spread over several atoms, as here, the gap in r²SCAN was typically about half of HSE06's in our tests."], "on_the_method": {"known_error": "We have no test on magnets or on bands as narrow as its electrons' and holes', whose masses depend strongly on the functional, and whose real carriers often hop as small polarons."}}, "run_times": {"this_property": ["r²SCAN single point with band energies, 5 runs (18 atoms, 144 k-points, spin-polarised): from 24 s (bands at 57 k-points) to 67 s (bands at 294 k-points) on 16 vCPUs (Intel Xeon), summing to 4.1 min.", "BoltzTraP2, band interpolation and Boltzmann transport (18 atoms, 8 bands, 577 irreducible k-points): 9 s on 4 vCPUs (AMD EPYC).", "Together these used 66 vCPU-minutes."]}}